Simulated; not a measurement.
{"formula": "NdCdGa", "space_group": "P-62m", "property": "Bader charges", "method": {"name": "r²SCAN, with Bader's analysis of the density", "program": "our DFT code", "known_error": "In our tests on ten compounds of lanthanides with 4f in the core, our DFT code's charge on the lanthanide was 0.03 to 0.08 e higher than VASP's, and no other element's differed by more."}, "notes": ["Sites are numbered by element in the order of the structure's list, and are given only where an element's atoms differ by 0.05 e or more.", "A Bader charge is not an oxidation state: in a salt it's usually smaller, and in an alloy it also counts how the atoms share the space.", "Our own script averages the atoms' charges, and gives any maximum of the density on a bond between two like atoms of a non-metal or metalloid to those atoms.", "Electrons between the atoms, as in an electride, count as an atom's unless the density has a maximum there.", "The remaining notes are on the crystal's structure and ground state.", "Nd is calculated as trivalent, with its 4f electrons held in the core, so their moment and levels are left out. Its PAW file is pslibrary's, regenerated with an added f projector that was set by agreement with VASP."], "values": {"mean_charges_e": {"Nd": 1.36, "Cd": -0.35, "Ga": -1.02}, "charges_of_unlike_sites_e": {"Ga1": -0.78, "Ga2": -1.14}, "mean_basin_volumes_Å3": {"Nd": 22.1, "Cd": 23.9, "Ga": 24.8}}, "structure": {"cell": {"a": 7.398, "c": 4.486}, "sites": [["Nd", "3f", 0.4208, 0, 0], ["Cd", "3g", 0.7528, 0, 0.5], ["Ga", "1a", 0, 0, 0], ["Ga", "2d", "1/3", "2/3", 0.5]], "relaxed_in": "r²SCAN", "starting_structure": "a calculated one from the Materials Project"}, "ground_state": {"method": "r²SCAN", "program": "our DFT code", "energy_above_hull_meV_per_atom": 0, "magnetic_order_without_4f_moments": "none"}, "run_times": {"this_property": ["Our DFT code, r²SCAN single point with Bader charges (9 atoms, 539 k-points): 51 s on 4 vCPUs (AMD EPYC)."]}}